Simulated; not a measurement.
{"formula": "CaC2O4", "space_group": "Pmna", "property": "lattice thermal conductivity", "of": {"temperature_K": 300}, "method": {"name": "the phonons' Boltzmann equation with three-phonon, four-phonon and isotope scattering, and wave-like tunnelling between branches, on forces from r²SCAN", "program": "The DFT code, phono3py 4.13 and FourPhonon 1.3, with our own scripts for the force constants", "known_error": "In our tests near 300 K, some in PBEsol, crystals that were too anharmonic for this method or had imaginary modes came out at 0.3 to 4 times the measured value."}, "notes": ["The crystal is taken as perfectly ordered, and any mixing of its elements on one kind of site, as in a solid solution, would usually lower the conductivity, and greatly if their masses differ widely.", "An element's sites are numbered in the order in which the structure lists them.", "Wavevectors q are in the reciprocal axes of the conventional cell.", "The remaining notes are on the crystal's structure and ground state.", "The gap in r²SCAN is typically 20 to 30% too narrow, by our tests."], "caution": "Some of these results are doubtful; see the notes after them.", "values": {"conductivity_W_per_m_K": null}, "structure": {"cell": {"a": 7.375, "b": 6.198, "c": 9.56}, "sites": [["Ca", "4h", 0, 0.0911, 0.1797], ["C", "4e", 0.3943, 0, 0], ["C", "4h", 0, 0.4335, 0.9307], ["O", "4h", 0, 0.2311, 0.9459], ["O", "4h", 0, 0.4667, 0.182], ["O", "8i", 0.1815, 0.0502, 0.3872]], "relaxed_in": "r²SCAN", "starting_structure": "a calculated one from the Materials Project"}, "ground_state": {"method": "r²SCAN", "program": "dft", "energy_above_hull_meV_per_atom": 70, "magnetic_order": "none"}, "notes_on_the_results": {"notes": ["The conductivity isn't settled, since the calculation gives its phonons a mean width of 9.8% of their frequencies, which is too wide for the method, whose limit is 8%. That width may be the method's error, since the crystal has stiff bonds, with phonons up to 1731 cm⁻¹, and where such bonds swing, as in a molecular ion, this method can overstate four-phonon scattering. Without four-phonon scattering, whose calculated rates are unsure once they are so high, the mean width would be 2.2%. The fitted force constants give no imaginary phonon.", "The solution itself came to 1.46 W/(m K), as a mean over directions. That and the figures below may be far off, and count as no values. In our tests, crystals that were too anharmonic mostly came out at 0.4 to 0.9 times their measured conductivities, but CuI at 4 times. The force constants were fitted to the forces in 50 randomly displaced supercells, with Born charges found by perturbation theory with r²SCAN.", "By direction, the solution came to 1.20 W/(m K) along a, 1.59 along b and 1.60 along c.", "The heat capacity is 1.63 MJ/(m³ K). In displacements as large as classical thermal motion's, the cubic forces are 13% of the harmonic ones. The strongest bonds set that figure, which says little of a loosely held atom. Over all the modes, most of which carry little heat, the phonons' widths are on average 9.8% of their frequencies, and would be 2.2% without four-phonon scattering. Four-phonon collisions make 39% of the scattering of those that carry the heat.", "Half of the heat is carried by phonons below 61 cm⁻¹, and nine tenths below 229, in a spectrum that reaches 1731 and whose widest gap runs from 907 to 1338. Half is carried by free paths of over 7.6 nm, in modes that hold 1.5% of the heat capacity. Half is carried by phonons that are faster than 2.9 km/s, and half by those that live longer than 2.4 ps. These medians follow whichever modes still carry the heat, so more scattering can raise them.", "By frequency, in steps of 50 cm⁻¹ from zero, the shares of the heat are 31, 38, 13, 4, 6 and 3%, with 4% above 300. By branch, counted from the lowest at each wavevector, the first 6 carry 14, 27, 15, 6, 0 and 4%, and the other 78 together 33%.", "These are the 8 modes with the largest shares of the heat on this mesh of 175 wavevectors, each with its number of equivalent wavevectors, its frequency, speed and lifetime, and their joint share: branch 2 at q = (0, 1/7, 1/5), ×4, 40 cm⁻¹, 3.6 km/s, 13 ps, 5.2%; branch 2 at q = (0, 1/7, 0), ×2, 18 cm⁻¹, 2.8 km/s, 28 ps, 3.8%; branch 3 at q = (0, 1/7, 1/5), ×4, 61 cm⁻¹, 4.8 km/s, 4.8 ps, 3.5%; branch 2 at q = (0, 0, 1/5), ×2, 25 cm⁻¹, 3.4 km/s, 18 ps, 3.3%; branch 2 at q = (0, 1/7, 2/5), ×4, 53 cm⁻¹, 4.4 km/s, 6.2 ps, 2.9%; branch 3 at q = (0, 1/7, 0), ×2, 51 cm⁻¹, 5.7 km/s, 4.2 ps, 2.5%; branch 1 at q = (1/5, 1/7, 0), ×4, 38 cm⁻¹, 3.2 km/s, 5.9 ps, 2.1%; branch 3 at q = (1/5, 1/7, 0), ×4, 59 cm⁻¹, 3.8 km/s, 3.8 ps, 1.8%. The modes nearest Γ also stand for the longer waves that the mesh misses, so their shares, and those of the lowest frequencies, depend on the mesh. The four-phonon rates are sampled at random, so the lifetime and share of a mode that is scattered mostly that way can be far off.", "It would be 95% higher without four-phonon scattering, 1% higher with one isotope of each element, and 1% lower by relaxation times, which treat every collision as resisting the flow. The rise without four-phonon scattering is more than those collisions' share suggests, partly since it rests on modes with little other scattering, which are sampled coarsely. Tunnelling between modes gives 26% of it, or 0.38 W/(m K), which is left out of the shares of the heat above. Our own correction for the longest sound waves, which phono3py's mesh samples poorly, gives 10% of the conductivity. In grains of 100 nm, whose walls scatter every phonon, it is 1.31 W/(m K), or 90% as much. Of the heat in those grains, tunnelling aside, half is carried below 68 cm⁻¹ and nine tenths below 240, and the lowest three branches carry 51%. With the bulk crystal's tunnelling, the conductivity within such a grain is 1.12 W/(m K) along a, 1.40 along b and 1.43 along c. Tunnelling isn't calculated again for the mean values without four-phonon scattering, with one isotope of each element and in grains, but is held at 0.38 W/(m K).", "By the fitted force constants, the lowest optical mode at Γ is 56 cm⁻¹, moving the atoms mostly along b, with 45% of its kinetic energy on O (16% on O2 and 16% on O1), 38% on Ca and 17% on C (12% on C2); and the lowest mode of the waves that double the cell, at q = (0, 1/2, 0), is 12 cm⁻¹, moving the atoms mostly along a, with 47% of its kinetic energy on O (32% on O3 and 15% on O1), 40% on Ca and 13% on C (12% on C1). Under 40 cm⁻¹ the fit can be off by tens of cm⁻¹, and can hide a weak instability.", "At 300 K its phonons are strongly damped. Heat then also shifts their frequencies, which is left out, and can change the value by a third or more. The widths and the four-phonon share may be too high, and the conductivity too low, since the crystal has stiff bonds, with phonons up to 1731 cm⁻¹, and where such bonds swing, as in a molecular ion, this method can overstate four-phonon scattering.", "In its harmonic spectrum, by frozen waves, a mode at Γ or on the zone's boundary is too soft, beside the calculation's noise, to be sure of its frequency or that it's real.", "The remaining notes are on the crystal's structure and ground state.", "The crystal's relaxation began in space group P2/m with 28 atoms in the primitive cell, and ended within 0.03 Å of the higher symmetry of space group Pmna.", "Learned potentials relaxed some other structures of this formula and put them higher, and DFT didn't calculate them, so one may still be lower."]}, "run_times": {"this_property": ["Drawing of randomly displaced supercells: 2 s on 4 vCPUs (Intel Xeon).", "r²SCAN single point, 50 runs: from 7 s (112 atoms, 2 k-points) to 37 s (140 atoms, 6 k-points) on 16 vCPUs (AMD EPYC), summing to 13 min.", "r²SCAN single point, 4 runs (84 atoms, 2 k-points): 16 to 23 s each on 4 vCPUs (AMD EPYC), summing to 74 s.", "r²SCAN DFPT permittivity and Born charges with their ground state (28 atoms, 24 k-points): 1.9 min on 16 vCPUs (AMD EPYC).", "phono3py and FourPhonon, phonon Boltzmann transport with three-phonon scattering and randomly sampled four-phonon processes, after a fit of force constants to given forces (28 atoms, 175 three-phonon q-points): 5.2 min on 16 vCPUs (AMD EPYC).", "Together these used 5.4 vCPU-hours."]}}